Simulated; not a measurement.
{"formula": "Ce3Si6N11", "space_group": "P4bm", "property": "refractive index and optical absorption", "method": {"name": "r²SCAN by independent particles, moved to HSE06's gap, without excitons, local fields, phonons or spin–orbit coupling", "program": "dft", "known_error": "We have no test on magnets, and in our tests on 54 other crystals with direct gaps over 1.2 eV, it missed the refractive index measured below the gap by 3% on average."}, "notes": ["Spin–orbit coupling, which is left out, splits a partly filled f shell, and may change the gap and this spectrum markedly.", "The onsets share the error of HSE06's gap. We have no test on such magnets, and in our tests on 44 magnetic insulators of 3d metals HSE06 missed the measured gap by 0.7 eV on average.", "The remaining notes are on the crystal's structure and ground state.", "r²SCAN leaves the 4f electron of trivalent Ce at the Fermi level, which can make an insulator a metal. A partly filled 4f shell has several states in r²SCAN, and a calculation can end in one that is up to 0.1 eV per atom above the lowest.", "Beside the open 4f shell of trivalent Ce, Eu or Yb, the gap in r²SCAN usually opens at the 4f levels, and was 4 to 8 times too narrow in our tests on five oxides.", "r²SCAN can choose the wrong magnetic order, or give one to a crystal that really has none."], "caution": "Some of these results are doubtful; see the notes after them.", "structure": {"cell": {"a": 10.133, "c": 4.853}, "sites": [["Ce", "2a", 0, 0, 0], ["Ce", "4c", 0.1805, 0.6805, 0.0052], ["Si", "4c", 0.3827, 0.8827, 0.0469], ["Si", "8d", 0.0787, 0.2093, 0.5357], ["N", "2b", 0.5, 0, 0.0719], ["N", "4c", 0.3465, 0.8465, 0.7], ["N", "8d", 0.0749, 0.2312, 0.1832], ["N", "8d", 0.0797, 0.8215, 0.6457]], "relaxed_in": "r²SCAN", "starting_structure": "a calculated one from the Materials Project"}, "values": {"refractive_index_at_long_wavelengths": 2.06, "electronic_permittivity": 4.23, "refractive_index_at_589_nm": 2.09, "refractive_index_at_589_nm_by_polarisation": {"across c": 2.12, "along c": 2.04}, "birefringence_at_long_wavelengths": 0.063, "birefringence_at_589_nm": 0.07, "abbe_number": 40, "onset_of_direct_absorption_at_1_per_μm_eV": 3.58, "onset_above_band_gap_eV": 0.05, "onset_of_direct_absorption_at_10_per_μm_eV": 6.47, "direct_absorption_at_589_nm_per_μm": 0, "efficiency_of_an_ideal_solar_cell_0.5_μm_thick_by_direct_absorption_percent": 0.9}, "ground_state": {"method": "r²SCAN", "program": "dft", "energy_above_hull_meV_per_atom": 0, "magnetic_order": "ferromagnetic", "kind_of_order_is_decided_in_this_method": false}, "notes_on_the_results": {"notes": ["Every transition is moved up by 2.91 eV, which makes the least direct gap 3.57 eV, as in HSE06. The band gap in HSE06 is 3.53 eV, and without phonons nothing is absorbed between the two.", "The transition across r²SCAN's least direct gap, at Γ, is forbidden or nearly so: its Kane energy 2|p|²/m is under 0.01 eV. No transition at that point up to 3.0 eV higher has a mean Kane energy of 1 eV.", "Some polarisation reaches 1 per μm at 3.57 eV, and at 3.80 eV all of them do, a spread of 0.23 eV. By axis, it is first reached at 3.58 eV across c and 3.80 eV along c.", "Up to 11 eV, the mean ε₂, smoothed, has a peak of 0.54 at 3.8 eV.", "The shift exceeds the gap that it corrects, so the strength of the absorption near the edge is uncertain. Where that absorption is strong, the index is uncertain too, even at long wavelengths. In a magnet one shift for all transitions is crude, and those within an ion's own shell, which colour many such crystals, are missing. Its magnetic order, with its orbitals, has less symmetry than the given structure, and so adds to any difference between polarisations. Domains, or warmth, would average that part out. r²SCAN misplaces the f levels of Ce, so the transitions from or to them are unreliable.", "The order of its spins splits polarisations that the given structure makes alike, so the spread of the onsets is unsure, and the birefringence may owe something to that order.", "The remaining notes are on the crystal's structure and ground state.", "A distortion to a lower symmetry shifts atoms by up to 0.01 Å, which is averaged out in the structure that is given."]}, "run_times": {"this_property": ["HSE06 single point with band energies (40 atoms, 12 k-points, bands at 4 k-points, spin-polarised): 27 min on 16 vCPUs (AMD EPYC).", "r²SCAN single point with independent-particle optics, with its SCF unconverged (40 atoms, 72 k-points, 183 empty bands, spin-polarised): 7.6 min on 16 vCPUs (AMD EPYC).", "r²SCAN single point with independent-particle optics (40 atoms, 72 k-points, 183 empty bands, spin-polarised): 24 min on 32 vCPUs (AMD EPYC).", "r²SCAN single point with independent-particle optics (40 atoms, 72 k-points, 1 k-point for the optics, 122 empty bands, spin-polarised): 13 min on 16 vCPUs (AMD EPYC).", "Together these used 25 vCPU-hours."]}}